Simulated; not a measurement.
{"formula": "FeCo2", "space_group": "Cmcm", "property": "plasma frequency and Fermi velocity", "method": {"name": "r²SCAN", "program": "The DFT code and BoltzTraP2 26.3.1", "known_error": "In our tests on 28 metals, its plasma frequencies missed the measured ones by 13% in the median and were mostly too high, most of all in the magnets Fe and FeSn, at 1.7 and 2.6 times the measured."}, "notes": ["BoltzTraP2 interpolated the bands from 489 irreducible k-points. The sums over the Fermi surface are at 300 K, without spin–orbit coupling. The plasma frequency is Drude's, unscreened. All electrons are taken to have one mean free path λ, which isn't calculated. Correlations that make electrons heavier are left out.", "These are the figures of the magnetic order that is given, and can change much with that order.", "The remaining notes are on the crystal's structure and ground state.", "r²SCAN puts the magnetic metals Cr, Fe and Co too low in energy beside many of their compounds, so one that has been made can seem unstable, most of all where that element is among its competing phases.", "r²SCAN can give a metal moments that are too large, or that the real one lacks, and can choose the wrong order."], "caution": "The crystal's structure or ground state is in some doubt; see the notes after the results.", "values": {"plasma_frequency_eV": 7.31, "rms_fermi_velocity_1e5_m_per_s": 5.8, "resistivity_times_mean_free_path_1e-16_ohm_m2": 6.98, "lowest_plasma_frequency_eV": 7.15, "highest_plasma_frequency_eV": 7.55, "resistivity_times_mean_free_path_along_best_axis_1e-16_ohm_m2": 6.4, "resistivity_times_mean_free_path_along_worst_axis_1e-16_ohm_m2": 8.42, "spin_polarisation_of_current_percent": 61}, "structure": {"cell": {"a": 3.989, "b": 12.029, "c": 2.811}, "sites": [["Fe", "4c", 0, 0.0854, 0.25], ["Co", "4c", 0, 0.4173, 0.25], ["Co", "4c", 0, 0.7506, 0.25]], "relaxed_in": "r²SCAN", "starting_structure": "a calculated one from the Alexandria database"}, "ground_state": {"method": "r²SCAN", "program": "dft", "energy_above_hull_meV_per_atom": 41, "magnetic_order": "ferromagnetic"}, "notes_on_the_results": {"notes": ["The plasma frequency is 7.55 eV along a, 7.22 along c and 7.15 along b, with a root mean square of 7.31.", "The resistivity times λ is 6.40 × 10⁻¹⁶ Ω m² along a, 6.47 along c and 8.42 along b, with a harmonic mean of 6.98.", "The mean plasma frequency is 6.55 eV for the majority spin and 3.24 eV for the minority spin, which add in squares. In these sums the two spins have 0.13 and 0.55 states per eV and atom, with root-mean-square velocities of 11.7 and 2.87 × 10⁵ m/s. With one relaxation time, the current's spin polarisation is 61%, in favour of the majority spin.", "The remaining notes are on the crystal's structure and ground state.", "Another structure of this formula, one from Alexandria in space group P4/mmm, lies 29 meV per atom below the crystal."]}, "run_times": {"this_property": ["r²SCAN single point with band energies, 3 runs (6 atoms, 1,296 k-points, spin-polarised): from 9 s (bands at 320 k-points) to 22 s (bands at 190 k-points) on 16 vCPUs, summing to 41 s.", "BoltzTraP2, band interpolation and Boltzmann transport, 2 runs (6 atoms, 13 bands): 33 s (190 irreducible k-points) and 40 s (489 irreducible k-points) on 4 vCPUs (AMD EPYC).", "Together these used 16 vCPU-minutes."]}}